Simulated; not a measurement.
{"formula": "GdAgGe", "space_group": "P-62m", "property": "sound speeds, the Debye temperature, and rough estimates of the thermal conductivity", "method": {"name": "Christoffel's equation for sound, starting from the crystal as relaxed in PBEsol", "program": "dft", "run_in": "PBEsol", "by_quantity": ["Debye temperature, longitudinal speed of sound, transverse speed of sound: PBEsol, from the elastic constants"], "in_general": "The elastic constants, from strained cells in the ground state's own method, give the speeds and the Debye temperature. Cahill's model gives the conductivity of a glass, and Slack's formula a rough one for the crystal, with no scattering calculated and the anharmonicity guessed from Poisson's ratio. In our test on 51 measured crystals, with r²SCAN's elastic constants, Slack's was typically off by a factor of 2.6, either way. The ground state's own program gives the stresses. Our own scripts fit the elastic constants to them, and apply the published formulas."}, "structure": {"cell": {"a": 7.086, "c": 4.21}, "sites": [["Gd", "3f", 0.4172, 0, 0], ["Ag", "3g", 0.7512, 0, 0.5], ["Ge", "1a", 0, 0, 0], ["Ge", "2d", "1/3", "2/3", 0.5]], "relaxed_in": "PBEsol", "starting_structure": "a measured one from the Crystallography Open Database"}, "values": {"longitudinal_sound_speed_of_a_polycrystal_in_km/s": 4.2, "shear_sound_speed_of_a_polycrystal_in_km/s": 2.4, "Debye_mean_of_the_sound_speeds_in_km/s": 2.65, "highest_sound_speed_in_any_direction_in_km/s": 4.38, "lowest_sound_speed_in_any_direction_in_km/s": 2.11, "acoustic_impedance_of_a_polycrystal_in_MRayl": 38.6, "Debye_temperature_from_the_elastic_constants_in_K": 289, "least_lattice_thermal_conductivity_at_300_K_by_Cahill's_model_in_W/(m_K)": 0.63, "lattice_thermal_conductivity_at_300_K_by_Slack's_formula_in_W/(m_K)": null}, "notes_on_the_results": {"notes": ["Sound, from the elastic constants by the DFT code's PBEsol: in a polycrystal 4.20 km/s lengthwise and 2.40 in shear, from a bulk modulus of 91.5 GPa, a shear modulus of 52.7 GPa and a density of 9.19 g/cm³. Its acoustic impedance is 38.6 MRayl.", "The three waves' speeds in km/s are 4.02, 2.71 and 2.29 along a; 4.07, 2.71 and 2.71 along c. Over all directions they range from 2.11 to 4.38.", "Debye temperature: 289 K, from a mean speed of 2.65 km/s, which is over the single crystal's directions and weights the slowest waves most.", "Cahill's model gives 0.63 W/(m K) at 300 K for the conductivity that its lattice would have as a glass, which is roughly the least that it could have.", "In PBEsol it is a metal, whose electrons carry and scatter heat, so Slack's estimate is left out."]}, "run_times": {"this_calculation": ["PBEsol relaxation in a fixed cell for the elastic constants, 9 runs (18 atoms, 308 k-points, spin-polarised): from 3.1 min (3 steps) to 36 min (5 steps) on 16 vCPUs, summing to 1.8 h."]}}